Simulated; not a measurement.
{"material": "amorphous Zr₆₉W₂₁Ta₁₀ oxide", "family": "optical oxide films and glasses", "design": {"base": "Zr", "second": "Ta", "second_percent": 10, "third": "W", "third_percent": 21, "fourth": null, "fourth_percent": 0}, "nominal_atomic_percent": {"O": 69.33, "Ta": 3.07, "W": 6.44, "Zr": 21.17}, "method": "One cell of this glass, which learned potentials quenched from the melt and DFT then relaxed. One cell's values scatter about the glass's. Springs kept the hot anions from pairing. So fast a quench leaves more disorder than a real glass has, and the composition may really crystallise or unmix. VASP then calculated the cells in r²SCAN+rVV10 at one k-point, without spin. A cell counts as relaxed if no force is over 0.15 eV/Å. A learned potential proposes how the ions follow a strain or a field, and directions in which it slides are pinned. That can leave one cell's modulus a fifth too high. The moduli are Voigt's averages, an upper bound. Neighbours are counted within 1.32 times the cation's usual distance to its three nearest anions, and their means are over the cations. The mean bond length averages each kind of bond's median. The formation energy is from the elements' crystals and molecules, whose runs had their own cutoff and k-meshes, with no correction. The electrons' responses are plain r²SCAN's. The spectrum is of independent electrons on a finer mesh, with the empty bands raised by HSE06's shift. Tauc's line is fitted where α is 30,000 to 200,000 per cm, and no gap is given where it ends well below the cells' lowest transitions. The index is at 633 nm, from ε∞ in a finite field, with that spectrum's dispersion.", "check_against_measurements": {"summary": "Against measurements on dense films and bulk glasses of oxides and oxynitrides, this method's mean error, and its root-mean-square error in a change, were: density 1% low and 5% (45 cases); Young's modulus 18% low and 21% (29 cases); index 1% high and 3% (34 cases); dielectric constant κ 3% low and 37% (76 cases); Tauc gap 13% low and 23% (31 cases, and 1 with no value). Over amorphous materials of all sorts, they were 1% high and 2% for 50 bond lengths, and 1% high and 13% for 53 coordination numbers. No formation energy or thermal conductivity was compared.", "properties": {"density": {"bar": "met", "least_change_taken_as_resolved": "12%"}, "Young's modulus": {"bar": "missed, with an error in a change of 21% (23% among films), against a bar of 11% and 64% for predicting no change", "least_change_taken_as_resolved": "26%"}, "refractive index": {"bar": "missed, with an error in a change of 4.1% among films, against a bar of 3.5% and 19% for predicting no change", "least_change_taken_as_resolved": "7%"}, "dielectric constant κ": {"bar": "missed, with an error in a change of 37% (45% among films), against a bar of 15% and 90% for predicting no change", "least_change_taken_as_resolved": "57%"}, "Tauc gap": {"bar": "missed, with an error in a change of 23%, against a bar of 9% and 39% for predicting no change", "least_change_taken_as_resolved": "26%"}, "mean bond length": {"bar": "missed, with an error in a change of 2.7% among films, against a bar of 2% and 22% for predicting no change", "least_change_taken_as_resolved": "4%"}, "mean coordination number": {"bar": "missed, with an error in a change of 13% (15% among films), against a bar of 10% and 69% for predicting no change", "least_change_taken_as_resolved": "17%"}}}, "known_limit": "In the comparison with measurements, five of nine films with much La or Zr had a calculated κ of 1.6 to 1.8 times the measured one, though two of LaLuO₃ had a third too little. So a rise in κ that comes from adding either may not be real.", "atoms_in_the_cell": {"O": 68, "Ta": 2, "W": 7, "Zr": 21}, "density_g_per_cm3": 6.012, "youngs_modulus_gpa": 98.32, "mean_coordination": 6.133, "mean_bond_length_angstrom": 2.059, "formation_energy_ev_per_atom": -3.194, "bulk_modulus_gpa": 71.955, "shear_modulus_gpa": 38.64, "failures": [], "structure_from_the_learned_potential": {"cubic_cell_side_angstrom": 11.018, "positions_angstrom": {"O": [[9.381, 6.577, 6.532], [5.982, 10.892, 7.666], [7.395, 10.5, 10.15], [2.588, 1.09, 8.525], [3.357, 5.751, 2.783], [9.672, 9.213, 5.069], [1.177, 3.505, 3.984], [6.083, 2.101, 5.661], [0.379, 6.095, 3.576], [0.878, 2.999, 9.414], [1.033, 4.229, 1.497], [8.749, 9.786, 7.614], [7.092, 4.969, 5.729], [8.999, 0.87, 5.54], [2.414, 1.841, 5.757], [2.982, 9.201, 7.184], [0.664, 4.551, 7.017], [9.465, 3.749, 8.25], [8.351, 1.416, 8.433], [4.192, 7.965, 5.28], [0.82, 0.314, 1.662], [6.067, 8.155, 10.58], [0.728, 10.977, 5.337], [0.571, 9.924, 7.704], [3.281, 8.759, 2.253], [9.453, 10.169, 0.702], [5.768, 5.718, 3.638], [4.684, 2.412, 10.124], [2.62, 2.122, 0.352], [10.756, 1.239, 7.64], [1.578, 6.951, 0.871], [6.523, 3.144, 8.393], [4.879, 3.779, 1.502], [4.033, 10.904, 5.657], [8.947, 7.56, 0.387], [8.728, 7.019, 3.913], [3.557, 3.505, 7.679], [2.623, 5.754, 5.385], [1.558, 8.124, 4.679], [8.273, 6.22, 8.847], [0.698, 6.786, 9.266], [10.266, 5.113, 10.269], [9.553, 4.373, 4.49], [8.036, 3.641, 10.822], [3.142, 6.842, 7.843], [6.691, 10.388, 4.931], [0.784, 7.377, 6.833], [4.665, 10.764, 0.583], [9.786, 1.739, 10.614], [6.962, 5.668, 1.539], [6.587, 1.921, 0.521], [10.371, 2.561, 2.389], [9.404, 5.014, 1.96], [5.854, 8.1, 7.902], [8.252, 0.521, 2.601], [6.842, 7.987, 5.577], [5.558, 5.619, 7.695], [4.141, 3.669, 5.12], [4.521, 6.65, 0.673], [3.421, 8.361, 9.864], [6.849, 8.864, 2.317], [3.149, 1.735, 2.884], [0.961, 9.406, 10.545], [7.688, 3.083, 3.074], [0.208, 8.659, 2.386], [2.854, 4.658, 10.003], [5.904, 5.087, 10.172], [5.576, 1.242, 3.13]], "Ta": [[10.237, 10.708, 6.298], [2.91, 2.787, 9.366]], "W": [[6.329, 3.357, 10.129], [2.683, 7.376, 6.086], [4.989, 5.479, 1.989], [7.583, 10.868, 8.44], [10.709, 4.364, 3.15], [10.25, 2.344, 8.972], [0.126, 9.819, 1.052]], "Zr": [[2.051, 7.308, 2.735], [1.467, 2.266, 1.984], [7.641, 8.959, 0.523], [1.203, 5.385, 10.846], [5.35, 9.395, 6.254], [2.225, 0.085, 6.812], [5.542, 3.89, 6.56], [4.843, 6.895, 9.192], [7.405, 1.315, 4.275], [10.424, 5.705, 8.08], [4.241, 1.646, 4.646], [8.454, 5.724, 10.885], [7.785, 8.881, 4.07], [7.758, 5.197, 3.488], [4.612, 1.568, 1.279], [4.298, 8.853, 0.59], [10.564, 7.36, 5.048], [8.522, 2.087, 1.438], [7.275, 6.576, 7.031], [2.133, 3.8, 5.921], [1.627, 8.461, 8.715]]}}, "structure_relaxed_by_dft": {"cubic_cell_side_angstrom": 10.872, "positions_angstrom": {"O": [[9.207, 6.571, 6.345], [5.898, 10.822, 7.448], [7.001, 10.282, 9.796], [2.665, 1.129, 8.349], [3.235, 5.581, 2.651], [9.449, 9.28, 5.132], [1.261, 3.451, 3.812], [5.861, 2.043, 5.592], [0.365, 6.027, 3.584], [1.022, 3.195, 9.24], [0.953, 4.123, 1.398], [8.672, 9.63, 7.876], [6.984, 4.979, 5.584], [8.378, 0.811, 6.344], [2.413, 1.856, 5.652], [2.936, 9.084, 7.115], [0.614, 4.545, 6.773], [9.291, 3.719, 8.015], [8.091, 1.625, 9.078], [4.099, 7.862, 5.121], [0.818, 0.135, 1.687], [6.084, 7.775, 10.296], [0.446, 0.39, 5.446], [0.556, 9.849, 7.619], [3.335, 8.563, 2.241], [9.138, 10.269, 0.705], [5.679, 5.753, 3.587], [4.804, 2.392, 9.964], [2.631, 2.16, 0.232], [10.419, 1.261, 8.092], [1.475, 6.837, 0.886], [6.36, 2.959, 8.013], [4.85, 3.62, 1.605], [3.877, 10.707, 5.469], [8.972, 7.449, 0.301], [8.575, 7.095, 3.698], [3.487, 3.564, 7.457], [2.514, 5.777, 5.146], [1.485, 8.197, 4.599], [8.229, 6.201, 8.708], [0.704, 6.648, 9.13], [10.184, 4.857, 10.049], [9.42, 4.321, 4.46], [8.302, 3.409, 10.636], [3.043, 6.697, 7.697], [6.476, 10.309, 4.781], [0.721, 7.361, 6.731], [4.497, 10.599, 0.421], [10.171, 1.821, 0.053], [6.909, 5.532, 1.519], [6.683, 1.738, 0.524], [10.227, 2.443, 2.554], [9.322, 4.973, 1.912], [5.663, 7.937, 7.727], [8.317, 0.2, 3.003], [6.821, 8.003, 5.432], [5.517, 5.481, 7.658], [4.073, 3.66, 4.854], [4.509, 6.419, 0.561], [3.379, 8.167, 9.824], [6.594, 8.826, 1.987], [3.076, 1.552, 2.699], [0.767, 9.212, 10.399], [7.679, 2.903, 3.032], [0.008, 8.489, 2.412], [3.119, 4.78, 9.802], [6.27, 4.732, 10.024], [5.584, 1.216, 3.035]], "Ta": [[9.999, 10.599, 6.498], [2.986, 2.807, 9.183]], "W": [[6.616, 2.973, 9.785], [2.591, 7.338, 5.993], [4.911, 5.338, 1.98], [7.486, 0.083, 8.215], [10.576, 4.301, 3.103], [10.087, 2.614, 9.213], [10.808, 9.624, 1.046]], "Zr": [[2.007, 7.197, 2.732], [1.387, 2.162, 1.835], [7.569, 8.785, 0.238], [1.285, 5.281, 10.623], [5.248, 9.226, 6.156], [2.179, 0.131, 6.662], [5.416, 3.9, 6.361], [4.658, 6.541, 9.172], [7.276, 1.354, 4.363], [10.24, 5.645, 7.881], [4.127, 1.593, 4.463], [8.309, 5.564, 10.73], [7.632, 9.013, 3.791], [7.681, 5.206, 3.464], [4.615, 1.522, 1.185], [4.443, 8.686, 0.655], [10.345, 7.428, 4.905], [8.567, 1.709, 1.507], [7.138, 6.603, 6.94], [2.102, 3.817, 5.73], [1.65, 8.333, 8.674]]}}, "run_times": ["melt and quench on the learned potential PET-MAD-S 1.6 (with VASP's single points, to correct its pressure), 6 runs (98 to 101 atoms): 4,093 to 5,142 s each on 4 vCPUs (Intel Xeon).", "r²SCAN+rVV10 relaxation in VASP, 6 runs (98 to 101 atoms): 367 to 2,716 s each on 16 vCPUs (AMD EPYC, Intel Xeon).", "r²SCAN response to a field in VASP, 4 runs (98 to 101 atoms): 2,318 to 3,591 s each on 16 vCPUs (AMD EPYC).", "r²SCAN+rVV10 force constants in VASP, 4 runs (98 to 101 atoms): 529 to 692 s each on 16 vCPUs (AMD EPYC, Intel Xeon).", "r²SCAN+rVV10 elastic constants in VASP, 6 runs (98 to 101 atoms): 1,073 to 1,314 s each on 16 vCPUs (AMD EPYC).", "HSE06 levels in VASP, 4 runs (98 to 101 atoms): 176 to 303 s each on 16 vCPUs (AMD EPYC, Intel Xeon).", "r²SCAN optical spectrum in VASP, 4 runs (98 to 101 atoms): 835 to 2,185 s each on 16 vCPUs (AMD EPYC, Intel Xeon)."]}